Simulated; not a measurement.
{"formula": "KBeCrS3", "space_group": "Cmcm", "property": "effective masses", "method": {"name": "r²SCAN without spin–orbit coupling or phonons, as the bare bands' conductivity masses, averaged over each edge's carriers at 300 K", "program": "The DFT code and BoltzTraP2 26.3.1", "known_error": "We have no test on magnets, whose masses depend strongly on the functional."}, "notes": ["A carrier's mass is the harmonic mean over directions.", "The distance to the next band is the least at one k-point, among the states within 0.1 eV of the edge.", "The moments are held in their order, which a real crystal may have lost at 300 K. Another order, even of nearly the same energy, can halve or double a heavy mass.", "Values are capped at 50 mₑ. A heavier mass is only rough, and the interpolation's noise can make it far too light.", "Coordinates of k are in the reciprocal axes of the conventional cell.", "The remaining notes are on the crystal's structure and ground state.", "r²SCAN can choose the wrong magnetic order, or give one to a crystal that really has none."], "caution": "Some of these results are doubtful; see the notes after them.", "structure": {"cell": {"a": 3.561, "b": 14.018, "c": 9.373}, "sites": [["K", "4c", 0, 0.2574, 0.25], ["Be", "4c", 0, 0.5347, 0.25], ["Cr", "4a", 0, 0, 0], ["S", "4c", 0, 0.9455, 0.25], ["S", "8f", 0, 0.3894, 0.5602]], "relaxed_in": "r²SCAN", "starting_structure": "a calculated one from the Open Quantum Materials Database"}, "values": {"electron_mass_mₑ": 1.0, "electron_masses_by_direction_mₑ": {"along c": 0.36, "along a": 4.8, "along b": "over 50"}, "electron_density_of_states_mass_mₑ": 3.9, "effective_density_of_conduction_states_at_300_K_per_cm3": 1.9e+20, "conduction_bottom_at": "zone-boundary point k = (0.5, 0.5, 0)", "distance_to_the_next_conduction_band_of_its_spin_eV": 0.54, "hole_mass_mₑ": 1.3, "hole_masses_by_direction_mₑ": {"along a": 0.49, "along c": 6.9, "along b": 13}, "hole_density_of_states_mass_mₑ": 3.6, "effective_density_of_valence_states_at_300_K_per_cm3": 1.7e+20, "valence_top_at": "Γ", "distance_to_the_next_valence_band_of_its_spin_eV": 0.01}, "ground_state": {"method": "r²SCAN", "program": "dft", "energy_above_hull_meV_per_atom": 0, "magnetic_order": "antiferromagnetic"}, "notes_on_the_results": {"notes": ["Electrons, whose edge lies at the zone-boundary point k = (0.5, 0.5, 0): 0.36 mₑ along c, 4.78 along a and 190 along b, with a harmonic mean of 1.00. Their density-of-states mass, with all bands and valleys, is 3.91 mₑ. At the edge's own wavevector, the next band of its spin lies 1.08 eV higher. Among the states within 0.1 eV of the edge, that vertical distance falls to about 0.54 eV.", "A check of the slopes at some points suggests that the interpolation makes the holes about 9% too heavy.", "The remaining notes are on the crystal's structure and ground state.", "Without a U, the gap in r²SCAN of a compound with moments on an open d shell can be several times too narrow."]}, "run_times": {"this_property": ["r²SCAN single point with band energies, 5 runs (12 atoms, 180 k-points, spin-polarised): from 14 s (bands at 80 k-points) to 20 s (bands at 320 k-points) on 16 vCPUs (AMD EPYC), summing to 80 s.", "BoltzTraP2, band interpolation and Boltzmann transport (12 atoms, 12 bands, 602 irreducible k-points): 10 s on 4 vCPUs (AMD EPYC).", "Together these used 22 vCPU-minutes."]}}